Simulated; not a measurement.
{"formula": "K3Ta(O2)4", "space_group": "I-42m", "property": "lattice thermal conductivity", "of": {"temperature_K": 600}, "method": {"name": "the phonons' Boltzmann equation by relaxation times, with three-phonon and isotope scattering, and wave-like tunnelling between branches, on forces from r²SCAN", "program": "The DFT code and phono3py 4.13, with our own scripts for the force constants", "known_error": "In our tests near 300 K, some in PBEsol, crystals that were too anharmonic for this method or had imaginary modes came out at 0.3 to 4 times the measured value."}, "notes": ["The crystal is taken as perfectly ordered, and any mixing of its elements on one kind of site, as in a solid solution, would usually lower the conductivity, and greatly if their masses differ widely.", "An element's sites are numbered in the order in which the structure lists them.", "Wavevectors q are in the reciprocal axes of the conventional cell.", "The values leave out spin–orbit coupling.", "The remaining notes are on the crystal's structure and ground state.", "In a wide-gap oxide of Ti, V, Nb, Ta, Mo or W, the gap in r²SCAN is typically 0 to 15% below the measured edge of absorption, by our tests."], "caution": "Some of these results are doubtful; see the notes after them.", "values": {"conductivity_W_per_m_K": null}, "structure": {"cell": {"a": 6.811, "c": 7.763}, "sites": [["K", "2a", 0, 0, 0], ["K", "4d", 0, 0.5, 0.25], ["Ta", "2b", 0, 0, 0.5], ["O", "8i", 0.1399, 0.1399, 0.3095], ["O", "8i", 0.2127, 0.2127, 0.4796]], "relaxed_in": "r²SCAN", "starting_structure": "a calculated one from the Materials Project"}, "ground_state": {"method": "r²SCAN", "program": "dft", "energy_above_hull_meV_per_atom": 122, "magnetic_order": "none"}, "notes_on_the_results": {"notes": ["The conductivity isn't settled, since the fitted force constants give imaginary phonons, among them one of 6i cm⁻¹ at the zone-boundary point q = (0, 0, 1) (in the Brillouin zone of I-42m), moving the atoms mostly along c, with 87% of its kinetic energy on K (87% on K2) and 13% on O, which may be the fit's error or a real instability.", "With the imaginary modes simply left out, phono3py gives 0.69 W/(m K) at 600 K, as a mean over directions, with principal values from 0.58 to 0.74. That is by relaxation times and tunnelling, and without four-phonon scattering. It may be far off, and counts as no value. In our test in DFT, five real crystals with modes of up to 110i cm⁻¹ came out at 0.3 to 1.9 times their measured conductivities.", "In its harmonic spectrum, by frozen waves, a mode at Γ or on the zone's boundary is too soft, beside the calculation's noise, to be sure of its frequency or that it's real."]}, "run_times": {"this_property": ["Drawing of randomly displaced supercells: 3 s on 4 vCPUs (Intel Xeon).", "r²SCAN single point, 118 runs: from 7 s (48 atoms, 4 k-points) to 52 s (60 atoms, 2×2×2 k-mesh) on 4 vCPUs, summing to 34 min.", "r²SCAN single point, 4 runs: from 7 s (60 atoms, 9 k-points) to 13 s (48 atoms, 2×2×2 k-mesh) on 16 vCPUs, summing to 44 s.", "r²SCAN DFPT permittivity and Born charges with their ground state (12 atoms, 75 k-points, further k-points of its own for the field's response): 7 s on 16 vCPUs (Intel Xeon).", "phono3py, harmonic phonons, after a fit of force constants to given forces (12 atoms, 686 q-points): 44 s on 16 vCPUs (AMD EPYC).", "phono3py, phonon Boltzmann transport by relaxation times with three-phonon scattering, after a fit of force constants to given forces (12 atoms, 686 q-points): 2.5 min on 16 vCPUs (AMD EPYC).", "Together these used 3.4 vCPU-hours."]}}